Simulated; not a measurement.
{"formula": "VI2Br", "space_group": "Amm2", "property": "magnetic ordering temperature, exchange couplings and magnons", "method": {"name": "r²SCAN+U+rVV10 (U = 1 eV on V) fit to collinear orders' energies, with a classical Monte Carlo", "program": "The DFT code and UppASD 6.0.2", "known_error": "On oxides and fluorides with a U it was mostly too low, and came within a quarter of the measured ordering temperature for 7 of 9 in our first test but only 1 of 11 in a second, where it gave 0.1 to 2 times the measured one, and it was far too high for a ferromagnetic iodide."}, "notes": ["The couplings are from the energies of collinear orders, with the relaxed crystal held. 13 runs were made, in cells of up to 16 atoms. The k-meshes have 36 to 72 points.", "The Curie–Weiss temperature is much rougher than an ordering temperature, and can have the wrong sign where couplings compete.", "A coupling's neighbours are the number of such pairs that an atom of its first site has, on average.", "With the same couplings, quantum spins S would have mean-field and Curie–Weiss temperatures (S + 1)/S times as large as these classical ones.", "With a U the couplings and magnons may still be too strong. Classical spins order too low, which can hide that in the temperature.", "The values leave out spin–orbit coupling.", "The remaining notes are on the crystal's structure and ground state.", "In our tests on five chlorides and bromides, the gap in r²SCAN with a U was up to 1.5 eV too narrow.", "With spin–orbit coupling a gap in r²SCAN+U+rVV10 is usually too narrow, so it needn't be nearer the real one than the gap without.", "r²SCAN+U+rVV10 can choose the wrong magnetic order, or give one to a crystal that really has none."], "caution": "Some of these results are doubtful; see the notes after them.", "structure": {"cell": {"a": 6.48, "b": 11.967, "c": 6.991}, "sites": [["V", "4c", 0.2558, 0, 0], ["I", "2a", 0, 0, 0.32], ["I", "2b", 0.5, 0, 0.6737], ["I", "4d", 0, 0.1615, 0.8523], ["Br", "4e", 0.5, 0.1462, 0.139]], "relaxed_in": "r²SCAN+U+rVV10 (U = 1 eV on V)", "starting_structure": "a calculated one from the Open Quantum Materials Database"}, "values": {"neel_temperature_K": null, "mean_field_temperature_K": 61, "curie_weiss_temperature_K": 10, "model_keeps_the_order": true, "magnon_bandwidth_meV": 25, "fastest_magnon_speed_km_per_s": 8.2, "mean_spins_with_what_they_induce_μB": {"V": 2.0}, "chief_couplings": [{"pair": "V–V", "distance_Å": 3.17, "neighbours": 1, "spins": "opposed", "J_meV": -2.27}, {"pair": "V–V", "distance_Å": 3.31, "neighbours": 1, "spins": "opposed", "J_meV": -4.29}, {"pair": "V–V", "distance_Å": 6.48, "neighbours": 2, "spins": "parallel", "J_meV": 4.58}]}, "ground_state": {"method": "r²SCAN+U+rVV10", "program": "dft", "energy_above_hull_meV_per_atom": 46, "magnetic_order": "antiferromagnetic"}, "notes_on_the_results": {"notes": ["They are fitted to E = −Σ J e·e over pairs of unit vectors, so a positive J favours parallel spins. There are 5 couplings, out to 7.0 Å, which take in those of longer bonds. Of the couplings, 2 are too small to tell from none, and taken as none. The fit misses the energies by 0.25 meV per spin, where those energies span 14 meV per spin. So large a misfit could hide weak couplings that matter, so the results are rough.", "All of one atom's couplings add up to: V +15.7 meV. In such a sum each counts as positive where it favours this order. In the model, parallel spins lie 6.6 meV per spin above this order, with the structure held.", "In the model this order is stable against every small turn, so no spiral, canting or other order lies lower.", "In a classical Monte Carlo (UppASD) it orders at 2.3 K, against 61 K in mean field. Its couplings of over a twentieth of the strongest join the spins only into chains. The Monte Carlo's figure then rests on what little holds the order together, and on the shape of the sample that was simulated, so it isn't given as a value. Whether and where the real crystal orders would also depend on quantum fluctuations and on the anisotropy, which is left out.", "The magnons are from linear spin-wave theory without anisotropy. The long waves' speed in the slowest direction couldn't be settled."]}, "run_times": {"this_property": ["r²SCAN+U+rVV10 single point, 11 runs (16 atoms, spin-polarised): from 13 s (48 k-points) to 59 s (36 k-points) on 16 vCPUs, summing to 5.3 min.", "r²SCAN+U+rVV10 single point, 2 runs (8 atoms, 72 k-points, spin-polarised): 35 to 50 s each on 4 vCPUs (Intel Xeon).", "UppASD, classical Heisenberg Monte Carlo temperature scan with the model's ground state and spin waves (4 spins and 8 couplings per cell, supercells of some thousands of spins): 17 s on 16 vCPUs (AMD EPYC).", "Together these used 95 vCPU-minutes."]}}